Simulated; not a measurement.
{"formula": "NiAu7Zn4", "space_group": "P-1", "property": "Mössbauer parameters", "of": {"nucleus": "197Au"}, "method": {"name": "r²SCAN", "program": "dft", "known_error": "Those of linear gold(I) were 11 to 38% too small, and those of square-planar gold(III) up to 1.9 mm/s off, most of all where the measured one is near zero."}, "notes": ["Spin–orbit coupling is left out, which can move the gradients at and beside Au. In our tests it moved some heavy elements' by next to nothing, and Bi's in Bi₂Se₃ by over half.", "The line was fitted to shifts from −1.47 to +2.45 mm/s, so one outside that range may be further off."], "caution": "Some of these results are doubtful; see the notes after them.", "values": {"sites": {"Au1": {"isomer_shift_mm_per_s": null, "quadrupole_splitting_mm_per_s": 1.01, "Vzz_1e21_V_per_m2": 9.29, "asymmetry": 0.35, "Vzz_axis": "at 18° to its shortest bond (to Zn)"}, "Au2": {"isomer_shift_mm_per_s": null, "quadrupole_splitting_mm_per_s": -1.59, "Vzz_1e21_V_per_m2": -14.0, "asymmetry": 0.65, "Vzz_axis": "towards a neighbouring Ni"}, "Au3": {"isomer_shift_mm_per_s": null, "quadrupole_splitting_mm_per_s": -1.02, "Vzz_1e21_V_per_m2": -9.07, "asymmetry": 0.62, "Vzz_axis": "at 41° to its shortest bond (to Zn)"}, "Au4": {"isomer_shift_mm_per_s": null, "quadrupole_splitting_mm_per_s": 1.32, "Vzz_1e21_V_per_m2": 12.2, "asymmetry": 0.35, "Vzz_axis": "at 84° to its shortest bond (to Ni)"}}}, "structure": {"cell": {"a": 5.118, "b": 5.506, "c": 7.657, "alpha": 70.76, "beta": 71.34, "gamma": 82.84}, "sites": [["Ni", "1a", 0, 0, 0], ["Au", "1c", 0, 0.5, 0], ["Au", "2i", 0.1068, 0.867, 0.3292], ["Au", "2i", 0.3507, 0.7748, 0.6281], ["Au", "2i", 0.4859, 0.768, 0.9688], ["Zn", "2i", 0.1647, 0.395, 0.3175], ["Zn", "2i", 0.3492, 0.2636, 0.7157]], "relaxed_in": "r²SCAN", "starting_structure": "a calculated one from the Alexandria database"}, "ground_state": {"method": "r²SCAN", "program": "dft", "energy_above_hull_meV_per_atom": 54, "magnetic_order": "none"}, "notes_on_the_results": {"notes": ["The parameters are for atoms at rest. Velocities are for the γ ray of 77.3 keV. The splitting has the sign of eQVzz, for the ground level's tabulated quadrupole moment Q of +547 mb (Stone, IAEA, INDC(NDS)-0833, 2021). A site's number counts its element's sites in the structure's order.", "At Au1 the isomer shift comes out as +0.86 mm/s.", "At Au1, a coarser mesh of k-points changes the quadrupole splitting by 0.05 mm/s.", "At Au2 the isomer shift comes out as +2.55 mm/s.", "At Au3 the isomer shift comes out as +2.12 mm/s.", "At Au4 the isomer shift comes out as +0.59 mm/s.", "By Löwdin's projections in the DFT code, Au1's d orbitals hold 9.77 electrons, and dxy + dx²−y² − (dxz + dyz)/2 − dz² is 0.00, with z along the axis of Vzz; Au2's d orbitals hold 9.77 electrons, and dxy + dx²−y² − (dxz + dyz)/2 − dz² is +0.02, with z along the axis of Vzz; Au4's d orbitals hold 9.77 electrons, and dxy + dx²−y² − (dxz + dyz)/2 − dz² is −0.01, with z along the axis of Vzz. These counts move charge from anions to cations, so they compare only between sites with like neighbours, and to about 0.03 electron. A positive imbalance makes Vzz more positive, but uneven p orbitals, which aren't counted, often outweigh it.", "The isomer shift is against a source in Pt, from the density at the nucleus by a straight line that is fitted to the measured shifts of 12 sites. It misses those by nearly a fifth of their range, so the shift isn't given as a value."]}, "run_times": {"this_property": ["r²SCAN single point with electric field gradients (12 atoms, 1,050 k-points): 58 s on 16 vCPUs (Intel Xeon).", "r²SCAN single point with electric field gradients on a coarser k-mesh as a check (12 atoms, 480 k-points): 62 s on 16 vCPUs (Intel Xeon).", "r²SCAN single point (12 atoms, 480 k-points): 59 s on 16 vCPUs (Intel Xeon).", "Together these used 48 vCPU-minutes."]}}